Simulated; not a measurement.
{"material": "amorphous Al₅₉La₄₁ oxide", "nominal_atomic_percent": {"Al": 23.6, "La": 16.4, "O": 60.0}, "how_its_cells_were_made": "The learned potential PET-MAD-S 1.6 cooled 6 melts of about 100 atoms (starting temperature 3500 to 3800 K) at 76 to 83 K/ps, with its pressure corrected to DFT's, to 45% of their starting temperature, and then to 300 K in a few ps. VASP, in r²SCAN+rVV10 without spin, then relaxed each glass's atoms and volume at 0 K. Springs kept the hot anions from pairing. So fast a quench leaves more disorder than a real glass has, and the composition may really crystallise or unmix.", "cell": "Number 1 of 6. One cell's values scatter about the glass's.", "atoms_in_the_cell": {"Al": 24, "La": 16, "O": 60}, "structure": {"method": "A learned potential's quench, last relaxed in r²SCAN+rVV10 by our DFT code.", "cubic_cell_side_angstrom": 11.1, "positions_angstrom": {"Al": [[4.88, 10.14, 2.88], [6.64, 4.68, 6.03], [2.77, 5.25, 3.87], [6.94, 7.82, 5.02], [5.53, 1.8, 0.97], [3.7, 5.04, 7.2], [5.44, 4.38, 2.96], [1.56, 10.07, 3.56], [9.43, 8.53, 9.03], [8.81, 5.66, 4.24], [11.09, 4.09, 3.25], [8.25, 10.33, 6.77], [10.0, 2.01, 9.82], [10.69, 7.0, 6.47], [10.02, 8.39, 3.68], [0.53, 4.28, 0.05], [5.0, 6.65, 9.02], [4.19, 10.54, 8.03], [8.7, 2.2, 7.06], [2.96, 0.63, 5.63], [4.82, 7.29, 2.85], [8.18, 0.55, 0.97], [7.89, 10.1, 3.06], [6.74, 8.69, 8.1]], "La": [[2.57, 1.81, 2.2], [2.61, 1.99, 9.39], [0.98, 7.06, 1.81], [7.84, 7.44, 1.16], [8.9, 5.43, 8.75], [0.62, 10.69, 7.45], [3.74, 5.0, 0.28], [8.4, 3.64, 1.31], [1.78, 7.58, 9.19], [10.29, 1.0, 4.31], [3.06, 8.07, 5.53], [0.99, 3.63, 6.35], [3.97, 9.67, 10.98], [6.18, 2.93, 9.13], [6.22, 1.61, 4.43], [0.41, 10.58, 0.18]], "O": [[2.2, 1.5, 6.96], [5.2, 8.7, 1.87], [10.82, 5.36, 7.12], [6.31, 10.44, 3.83], [3.82, 10.32, 6.33], [5.28, 7.58, 4.53], [5.29, 4.36, 7.05], [7.84, 3.75, 6.93], [9.01, 7.35, 10.25], [5.32, 9.41, 8.75], [1.32, 5.83, 10.82], [3.81, 6.78, 7.67], [10.99, 9.23, 9.32], [1.07, 5.37, 3.67], [9.47, 7.51, 7.62], [1.43, 10.97, 5.07], [1.91, 3.28, 0.37], [0.31, 1.07, 9.35], [6.08, 2.96, 2.17], [10.45, 3.72, 10.0], [6.97, 1.45, 0.09], [3.93, 1.42, 4.42], [9.56, 10.08, 3.63], [9.64, 1.28, 0.32], [0.87, 0.12, 2.46], [7.89, 8.3, 3.61], [6.65, 7.02, 8.55], [4.97, 4.97, 9.55], [3.67, 4.11, 2.88], [9.95, 6.97, 4.81], [1.08, 7.93, 6.79], [7.71, 0.89, 6.3], [7.64, 4.44, 10.52], [7.5, 6.14, 5.44], [2.99, 5.27, 5.58], [6.18, 4.03, 4.48], [5.51, 5.89, 2.04], [4.02, 7.31, 10.34], [4.65, 1.04, 8.6], [8.14, 1.02, 2.74], [2.69, 9.95, 8.83], [4.79, 0.42, 1.76], [10.33, 2.06, 6.47], [9.87, 10.3, 6.25], [3.15, 6.83, 3.14], [10.73, 4.4, 1.56], [10.01, 7.85, 1.98], [7.93, 9.94, 1.26], [2.51, 4.13, 8.11], [9.63, 4.08, 4.21], [0.77, 8.55, 3.77], [0.86, 2.66, 3.74], [2.48, 0.43, 0.17], [8.2, 5.62, 2.58], [4.51, 2.71, 11.01], [8.16, 9.71, 8.52], [3.28, 9.76, 3.48], [1.85, 8.7, 0.35], [8.6, 2.01, 8.79], [7.07, 9.0, 6.35]]}}, "density": {"method": "The volume that VASP's r²SCAN+rVV10 gave after the learned potential's quench.", "known_error": "It was 4% from the measured density (root mean square) in 45 oxide glasses and dense films.", "g_per_cm3": 4.65}, "thermal_conductivity": {"method": "Calculated by the harmonic theory of Allen and Feldman, in r²SCAN+rVV10 without spin, by our plane-wave PAW DFT code. That relaxed the cell's atoms again at its volume, to 0.003 eV/Å, and found its force constants by perturbation theory, at 500 eV and Γ. They were interpolated to 4×4×4 wavevectors, with the long-ranged forces of the Born charges. A mode's diffusivity sums its couplings to the others by the heat flux, and we gave that sum's delta function a Gaussian's standard deviation of 1.2 meV, which is four spacings of the lower half of the modes. The modes have Bose–Einstein statistics, and the structure is frozen at every temperature. Anharmonicity, the long free paths of sound waves, any electrons' heat and a film's interfaces are left out.", "known_error": "It usually reads low, and it failed its check on films. For about 55 bulk oxide glasses at room temperature, it gave a median 0.8 of the measured value, and 0.65 to 1.1 for eight in ten. About a quarter of those were measured as diffusivities, which we multiplied by our own heat capacities. For 19 oxide and nitride films the median was 0.8 too, but that range was 0.5 to 1.6, and it predicted the changes between one laboratory's films no better than assuming none. In–Zn and In–Ga–Zn oxides read 0.45 to 0.75, and no oxide of Hf or Zr could be checked. Other temperatures are nearly unchecked, and the cold values can be much lower still, as Si₃N₄'s was at 100 K.", "at_300_k_w_per_m_k": 0.817, "along_x_y_and_z_at_300_k_w_per_m_k": [0.849, 0.863, 0.74], "by_temperature_w_per_m_k": {"100 K": 0.389, "150 K": 0.555, "200 K": 0.673, "250 K": 0.757, "300 K": 0.817, "400 K": 0.894, "500 K": 0.937, "600 K": 0.964}}, "dielectric_response": {"method": "Perturbation theory in r²SCAN+rVV10 by our DFT code, on a shifted 2×2×2 mesh, with the ions' part from the harmonic modes at Γ. One soft mode can dominate that part in a cell.", "known_error": "These weren't themselves checked against measurements. In 356 oxide cells both constants were a median 2% above those of a method in VASP, whose static constant erred by about 25% against measured oxides. That one was 1.6 to 1.8 times too high for five of nine films with much La or Zr, and only 0.4 to 0.6 of the four highest measured constants, those of Nb₂O₅, SrTa₂O₆, LaLuO₃ and a bismuth borate.", "electronic_dielectric_constant": 3.39, "static_dielectric_constant": 13.9, "mean_born_charges_e": {"Al": 2.65, "La": 3.94, "O": -2.11}}, "run_times": ["r²SCAN+rVV10 relaxation, perturbation theory with a field and Allen–Feldman sums in our DFT code (100 atoms): 436 s on 16 vCPUs (AMD EPYC)."]}